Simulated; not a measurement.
{"material": "amorphous SiO₂/largely crystalline HfO₂ with an oxide layer of 75% Ta and 25% B", "family": "dipole layers between amorphous silica and largely crystalline hafnia", "design": {"dopant": "Ta", "codopant": "B", "share": 25}, "added_cations_1e14_per_cm2": {"B": 1.81, "Ta": 5.44}, "method": "Learned potentials made this structure. NEP89 quenched the two films, and PET-MAD relaxed them, and then, with every mass set to 25 u, melted the middle of the stack at 5000 K, held it at 3200 K for 4.5 ps, cooled it to 1400 K in 9 ps and then to 100 K, and relaxed it. r²SCAN at 500 eV (PAW, Γ point, dipole correction) then relaxed it for up to 12 steps, towards 0.12 eV/Å. Atoms tagged 0 stayed where the potentials put them, and those tagged 2 moved as one body. The undoped stacks' and crystalline oxides' values were calculated beforehand in the DFT code, with the same PAW files. A threshold shift is the vacuum step of a blank, which is the same stack with a layer of HfO₂, less this stack's.", "check_against_measurements": "This method missed its check: for six elements, differences between mean shifts were 0.32 V off, where 0.25 was allowed and predicting no change gives 0.44. That supports a large change's direction, and not its size. The other quantities are unchecked.", "limits": "There is no silicon channel, gate metal or fixed charge, and the layer was put at the interface by hand. The potentials have no explicit long-range electrostatics. PET-MAD's energies favour large dipoles more than r²SCAN's do, so it probably exaggerates differences between layers. The slab's free faces can set its gap. The melt's height is fixed by an assumed volume for each oxide, which the added thickness mostly repeats.", "note": "This is one small glass. Its step scatters from glass to glass by 0.6 to 1.2 V, depending on the layer, so only the mean of many is a prediction. A state's shares are as the DFT code divides it among the atoms, and another division would give other shares.", "zero_of_the_shifts": "The blank only adds HfO₂ to HfO₂, which should shift nothing, yet its vacuum step lies 0.26 ± 0.05 V from that of the stack with no layer, for an unknown cause. So the zero of these shifts is unsure by about that much, and those from the blank were mostly more negative than the measured ones. This layer's mean shift is negative from the blank and positive from the stack with no layer, so the calculation doesn't show which way it moves a threshold.", "threshold_shift_of_all_cells_V": {"mean": -0.189, "standard_error": 0.071, "cells": 127, "mean_from_the_stack_with_no_layer": 0.075}, "r2SCAN": {"vacuum_step_hafnia_less_silica_eV": -0.987, "slab_gap_eV": 3.792, "highest_filled_state_shares": {"Si": 0.0, "O": 0.95, "Hf": 0.05, "Ta": 0.0, "B": 0.0}, "lowest_empty_state_shares": {"Si": 0.0, "O": 0.39, "Hf": 0.08, "Ta": 0.51, "B": 0.02}, "threshold_shift_V": -0.988, "largest_force_left_eV_per_angstrom": 0.077, "dopants": {"B": {"effective_coordination_number": 3.49, "oxygen_bond_angstrom": 1.425, "share_of_its_oxygens_on_Si": 0.0, "share_of_its_oxygens_on_Hf": 0.71}, "Ta": {"effective_coordination_number": 5.22, "oxygen_bond_angstrom": 1.947, "share_of_its_oxygens_on_Si": 0.04, "share_of_its_oxygens_on_Hf": 0.77}}, "Si_O_Si_bridges": 46, "oxygens_on_one_Si": 4, "O_O_bonds": 0}, "structure_from_the_learned_potentials": {"cell_angstrom": [10.5, 10.5, 30.0], "elements": "Si Si O O O Si O Si Si O O Si O O Si O O O O O O Si O O Si Si Si Si O O O Si O O O O Si O Si O O O O O Si O O O Si O O Si O Si O O Si O O O Si O Si O O O O O Si O Si O O O O Hf O Hf O Hf O O Hf O Hf Hf O O Hf O O O Hf O Hf O Hf O O O Hf O Hf O Hf Hf O Hf O O O O O O O O O O O O Hf O O O O Hf Hf O O Hf O O O Hf Hf Hf O Hf O O Hf O O O Ta O Ta O O O B Ta Ta O O O O O Ta B O O O O Ta O O O O O", "tags": "01101100010001111011011010111101100111011111110010010011101000001100010021211111222212222112121221111122111221211121212122121212122221222111221111111111111111111111111111", "positions_angstrom": [[5.265, 9.789, 6.467], [7.535, 5.78, 9.47], [1.136, 2.723, 17.539], [4.364, 3.748, 6.872], [8.623, 5.363, 10.604], [1.378, 4.741, 14.418], [2.082, 4.79, 7.522], [4.171, 7.804, 8.48], [0.012, 1.104, 7.194], [3.529, 9.631, 12.179], [4.382, 6.175, 8.2], [0.307, 8.926, 6.202], [2.952, 1.602, 7.677], [9.636, 1.534, 13.409], [9.184, 8.419, 11.597], [8.131, 3.568, 13.76], [9.286, 3.931, 17.059], [5.263, 8.869, 7.844], [9.996, 3.491, 11.68], [9.116, 9.994, 11.917], [6.665, 4.502, 8.993], [3.864, 8.157, 11.635], [1.788, 2.931, 9.413], [0.81, 10.486, 6.306], [10.191, 0.087, 12.976], [8.231, 9.89, 6.439], [1.154, 6.734, 12.261], [6.564, 6.908, 11.889], [2.482, 4.046, 13.449], [1.133, 0.251, 12.286], [0.596, 0.721, 8.692], [5.734, 4.031, 12.176], [0.964, 6.144, 13.744], [3.448, 6.298, 5.831], [4.139, 8.991, 5.541], [7.944, 7.646, 12.3], [2.653, 0.419, 11.815], [6.403, 5.447, 12.581], [2.056, 1.378, 9.01], [2.69, 7.156, 12.08], [9.25, 8.219, 10.012], [7.504, 5.732, 15.843], [6.535, 6.785, 10.264], [6.681, 3.018, 11.242], [10.094, 4.703, 10.591], [3.278, 1.702, 12.538], [1.498, 8.148, 5.411], [10.365, 4.466, 8.999], [9.582, 3.123, 13.206], [6.758, 9.815, 5.781], [2.825, 8.132, 7.622], [5.814, 3.461, 9.891], [8.307, 6.558, 8.292], [2.994, 7.885, 6.014], [3.977, 8.119, 10.028], [2.765, 0.585, 10.202], [3.494, 2.819, 13.656], [8.932, 0.849, 6.831], [0.128, 7.96, 12.156], [9.318, 9.075, 5.513], [3.603, 5.219, 7.092], [0.397, 2.699, 7.083], [4.455, 2.186, 7.478], [5.073, 0.924, 6.641], [4.71, 4.231, 10.861], [0.77, 5.676, 11.102], [5.297, 2.321, 8.877], [10.45, 8.149, 7.621], [1.056, 3.74, 8.192], [5.282, 7.787, 12.316], [9.045, 8.014, 8.45], [8.076, 9.159, 7.872], [2.114, 5.72, 24.529], [3.633, 4.681, 18.781], [9.11, 5.72, 24.526], [7.298, 5.818, 20.38], [4.742, 5.873, 16.552], [4.015, 5.893, 20.475], [5.221, 0.715, 14.764], [7.337, 0.98, 20.49], [9.103, 2.91, 24.585], [2.109, 0.469, 24.535], [0.361, 1.761, 24.163], [0.365, 0.507, 22.579], [9.044, 10.185, 15.85], [9.117, 9.598, 23.066], [9.115, 0.471, 24.537], [0.36, 3.234, 22.777], [3.862, 7.009, 24.161], [3.579, 1.9, 17.681], [5.688, 7.182, 20.636], [5.612, 8.159, 24.588], [2.905, 6.005, 17.3], [5.608, 0.469, 24.522], [2.358, 8.701, 19.202], [7.37, 0.502, 22.579], [2.113, 4.347, 23.058], [9.097, 1.932, 21.206], [2.072, 4.674, 20.955], [1.185, 5.512, 18.668], [7.877, 3.736, 15.704], [4.05, 9.88, 19.067], [9.107, 4.345, 23.06], [7.348, 5.756, 22.579], [0.573, 6.302, 20.443], [3.984, 0.796, 20.511], [6.025, 3.294, 16.302], [5.605, 4.349, 23.062], [2.114, 2.911, 24.586], [9.117, 7.023, 20.468], [2.112, 8.162, 24.587], [5.634, 9.905, 20.999], [2.286, 7.256, 20.738], [5.589, 1.877, 20.308], [7.366, 8.48, 22.776], [1.957, 5.03, 15.881], [5.607, 5.717, 24.54], [2.016, 9.93, 20.863], [3.85, 0.5, 22.574], [0.074, 3.77, 14.349], [5.613, 9.591, 23.058], [5.605, 2.91, 24.586], [0.403, 8.118, 19.182], [3.863, 8.476, 22.768], [7.455, 7.413, 18.817], [3.857, 1.76, 24.155], [1.996, 3.596, 19.199], [3.859, 3.224, 22.761], [5.602, 4.69, 20.984], [7.361, 7.009, 24.163], [0.365, 8.48, 22.766], [0.366, 5.757, 22.574], [7.355, 3.23, 22.767], [0.354, 0.854, 20.511], [0.365, 7.013, 24.157], [2.114, 9.597, 23.06], [3.866, 5.753, 22.577], [5.71, 8.698, 19.299], [3.26, 2.292, 15.207], [5.697, 0.306, 17.126], [7.358, 1.763, 24.157], [9.117, 8.159, 24.589], [6.667, 5.11, 18.56], [3.908, 7.287, 18.848], [9.655, 2.215, 17.738], [9.157, 8.877, 17.29], [5.681, 9.56, 15.636], [9.795, 0.497, 18.822], [5.015, 3.392, 13.474], [9.301, 9.76, 20.906], [3.01, 8.804, 15.885], [1.957, 1.034, 16.816], [9.021, 8.688, 19.211], [0.117, 0.999, 16.275], [7.387, 9.92, 19.179], [10.164, 9.698, 14.321], [4.143, 8.483, 15.164], [8.168, 2.563, 19.189], [6.418, 6.337, 17.192], [9.102, 3.045, 20.253], [10.455, 2.921, 19.628], [7.37, 9.391, 14.967], [2.267, 1.925, 20.331], [8.27, 1.617, 16.415], [4.92, 1.85, 16.304], [1.702, 10.465, 18.243], [2.576, 10.101, 15.713], [2.453, 8.001, 16.85], [8.89, 4.372, 20.804], [5.906, 8.278, 17.148]]}, "structure_after_r2SCAN": {"cell_angstrom": [10.5, 10.5, 30.0], "elements": "Si Si O O O Si O Si Si O O Si O O Si O O O O O O Si O O Si Si Si Si O O O Si O O O O Si O Si O O O O O Si O O O Si O O Si O Si O O Si O O O Si O Si O O O O O Si O Si O O O O Hf O Hf O Hf O O Hf O Hf Hf O O Hf O O O Hf O Hf O Hf O O O Hf O Hf O Hf Hf O Hf O O O O O O O O O O O O Hf O O O O Hf Hf O O Hf O O O Hf Hf Hf O Hf O O Hf O O O Ta O Ta O O O B Ta Ta O O O O O Ta B O O O O Ta O O O O O", "tags": "01101100010001111011011010111101100111011111110010010011101000001100010021211111222212222112121221111122111221211121212122121212122221222111221111111111111111111111111111", "positions_angstrom": [[5.265, 9.789, 6.467], [7.553, 5.767, 9.475], [1.305, 2.846, 17.582], [4.364, 3.748, 6.872], [8.643, 5.35, 10.606], [1.532, 4.818, 14.436], [2.082, 4.79, 7.522], [4.171, 7.804, 8.48], [0.012, 1.104, 7.194], [3.654, 9.706, 12.157], [4.382, 6.175, 8.2], [0.307, 8.926, 6.202], [2.952, 1.602, 7.677], [9.811, 1.564, 13.383], [9.158, 8.44, 11.608], [8.334, 3.633, 13.802], [9.461, 4.073, 17.073], [5.263, 8.869, 7.844], [10.133, 3.558, 11.711], [9.104, 10.004, 11.99], [6.665, 4.502, 8.993], [3.89, 8.201, 11.638], [1.788, 2.931, 9.408], [0.81, 10.486, 6.306], [10.261, 0.073, 12.979], [8.231, 9.89, 6.439], [1.152, 6.783, 12.252], [6.564, 6.883, 11.889], [2.679, 4.195, 13.464], [1.167, 0.115, 12.2], [0.596, 0.721, 8.692], [5.79, 4.0, 12.16], [0.977, 6.148, 13.718], [3.448, 6.298, 5.831], [4.139, 8.991, 5.541], [7.925, 7.647, 12.298], [2.683, 0.431, 11.808], [6.438, 5.418, 12.584], [2.056, 1.378, 9.01], [2.665, 7.278, 12.1], [9.232, 8.251, 10.018], [7.666, 5.847, 15.863], [6.542, 6.762, 10.266], [6.733, 3.006, 11.214], [10.139, 4.74, 10.592], [3.158, 1.749, 12.586], [1.498, 8.148, 5.411], [10.365, 4.466, 8.999], [9.773, 3.158, 13.242], [6.758, 9.815, 5.781], [2.825, 8.132, 7.622], [5.836, 3.448, 9.887], [8.307, 6.558, 8.292], [2.994, 7.885, 6.014], [3.987, 8.127, 10.028], [2.802, 0.624, 10.2], [3.554, 2.86, 13.663], [8.932, 0.849, 6.831], [0.08, 7.966, 12.19], [9.318, 9.075, 5.513], [3.603, 5.219, 7.092], [0.397, 2.699, 7.083], [4.455, 2.186, 7.478], [5.073, 0.924, 6.641], [4.739, 4.205, 10.871], [0.798, 5.764, 11.046], [5.297, 2.321, 8.877], [10.45, 8.149, 7.621], [1.056, 3.74, 8.192], [5.275, 7.742, 12.32], [9.045, 8.014, 8.45], [8.076, 9.159, 7.872], [2.32, 5.873, 24.566], [3.812, 4.804, 18.798], [9.316, 5.873, 24.562], [7.487, 5.951, 20.406], [4.91, 6.006, 16.577], [4.207, 6.015, 20.504], [5.326, 0.809, 14.767], [7.566, 1.105, 20.522], [9.309, 3.063, 24.622], [2.315, 0.622, 24.572], [0.567, 1.914, 24.2], [0.571, 0.661, 22.616], [9.212, 10.302, 15.903], [9.323, 9.752, 23.102], [9.321, 0.624, 24.574], [0.566, 3.387, 22.814], [4.068, 7.162, 24.198], [3.743, 2.029, 17.695], [5.885, 7.313, 20.666], [5.818, 8.312, 24.625], [3.073, 6.131, 17.328], [5.814, 0.622, 24.558], [2.552, 8.833, 19.276], [7.576, 0.655, 22.616], [2.319, 4.5, 23.095], [9.306, 2.085, 21.253], [2.277, 4.81, 20.985], [1.375, 5.658, 18.707], [8.042, 3.849, 15.734], [4.243, 10.011, 19.113], [9.313, 4.498, 23.096], [7.554, 5.909, 22.616], [0.767, 6.449, 20.486], [4.203, 0.933, 20.554], [6.171, 3.408, 16.265], [5.811, 4.502, 23.099], [2.32, 3.064, 24.623], [9.302, 7.168, 20.514], [2.318, 8.315, 24.624], [5.844, 10.04, 21.032], [2.49, 7.391, 20.794], [5.81, 1.997, 20.325], [7.572, 8.633, 22.813], [2.117, 5.176, 15.884], [5.813, 5.87, 24.577], [2.222, 10.072, 20.918], [4.056, 0.653, 22.611], [0.312, 3.733, 14.381], [5.819, 9.744, 23.095], [5.811, 3.063, 24.623], [0.598, 8.268, 19.262], [4.069, 8.629, 22.805], [7.648, 7.539, 18.848], [4.063, 1.913, 24.192], [2.188, 3.726, 19.24], [4.065, 3.377, 22.797], [5.799, 4.827, 21.015], [7.567, 7.162, 24.2], [0.571, 8.633, 22.803], [0.572, 5.91, 22.611], [7.561, 3.383, 22.804], [0.556, 1.005, 20.548], [0.571, 7.166, 24.194], [2.32, 9.75, 23.097], [4.072, 5.906, 22.614], [5.9, 8.827, 19.337], [3.349, 2.381, 15.224], [5.848, 0.44, 17.122], [7.564, 1.916, 24.194], [9.323, 8.312, 24.626], [6.836, 5.244, 18.581], [4.093, 7.405, 18.885], [9.827, 2.372, 17.782], [9.359, 9.006, 17.34], [5.827, 9.679, 15.657], [9.955, 0.655, 18.882], [5.11, 3.298, 13.441], [9.479, 9.914, 20.944], [3.169, 8.913, 15.943], [2.118, 1.142, 16.882], [9.208, 8.816, 19.258], [0.274, 1.11, 16.347], [7.575, 10.044, 19.206], [10.299, 9.759, 14.37], [4.286, 8.58, 15.205], [8.371, 2.727, 19.232], [6.591, 6.466, 17.214], [9.305, 3.194, 20.299], [10.657, 3.073, 19.672], [7.528, 9.547, 15.009], [2.482, 2.064, 20.36], [8.44, 1.754, 16.454], [5.052, 1.972, 16.289], [1.864, 10.609, 18.337], [2.74, 10.214, 15.784], [2.61, 8.119, 16.91], [9.099, 4.521, 20.841], [6.087, 8.412, 17.185]]}, "run_times": ["melt and quench of 2 cells with the learned potential PET-MAD, 64 runs (170 atoms): 2,229 to 7,857 s each on 4 vCPUs (AMD EPYC, Intel Xeon).", "r²SCAN relaxation, 128 runs (170 atoms): 117 to 1,176 s each on 16 vCPUs (AMD EPYC, Intel Xeon).", "HSE06 single point, 4 runs (170 atoms): 427 to 1,407 s each on 16 vCPUs (AMD EPYC, Intel Xeon)."]}